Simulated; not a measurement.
{"formula": "Cs3Bi2I6Cl3", "space_group": "P-3m1", "property": "relaxed structure and ground state", "method": {"name": "vdW-DF-cx", "program": "VASP 6.6.1", "in_general": "The crystal is relaxed with density functional theory in VASP, a plane-wave PAW code, using vdW-DF-cx, a nonlocal van der Waals functional, with spin. DFT starts from a learned potential's guess (PET-MAD or PET-OMat) where that lies near the starting structure, and from the starting structure too where the guess goes far. A few collinear magnetic orders are tried wherever a moment survives, and the relaxation keeps the starting symmetry unless such an order lowers it. All this is at 0 K, for perfectly ordered crystals, without zero-point energy, spin–orbit coupling or a Hubbard U. VASP gives the energies, forces and stresses, and our own optimiser moves the atoms and the cell, with the stress corrected for the finite cutoff.", "caveats": ["Spin–orbit coupling, which is left out, may narrow this gap. In our tests on 266 insulators with bismuth, pooled over methods from PBE and r²SCAN to hybrids and G₀W₀, it took 0.45 eV off the gap in the median, and up to 1.7."]}, "structure": {"cell": {"a": 8.207, "c": 9.939}, "sites": [["Cs", "1a", 0, 0, 0], ["Cs", "2d", "1/3", "2/3", 0.3172], ["Bi", "2d", "1/3", "2/3", 0.8352], ["I", "6i", 0.1623, 0.8377, 0.6688], ["Cl", "3e", 0.5, 0, 0]], "relaxed_in": "vdW-DF-cx", "starting_structure": "a calculated one, made by putting other elements into a structure from the Materials Project or the Crystallography Open Database and relaxing it with the learned potential PET-OMat", "before_relaxation": {"space_group": "P-3m1", "cell": {"a": 8.418, "c": 10.367}, "sites": [["Cs", "1a", 0, 0, 0], ["Cs", "2d", "1/3", "2/3", 0.3162], ["Bi", "2d", "1/3", "2/3", 0.8423], ["I", "6i", 0.1659, 0.8341, 0.679], ["Cl", "3e", 0.5, 0, 0]]}}, "values": {"volume_Å3_per_atom": 41.41, "density_g_per_cm3": 4.82, "formation_energy_eV_per_atom": -1.197, "band_gap_eV": 1.92, "least_direct_gap_eV": 1.96, "magnetic_order": "none"}, "notes_on_the_results": {"notes": ["Relaxed Cs₃Bi₂I₆Cl₃: space group P-3m1, 14 atoms in the primitive cell, 41.41 Å³ per atom, 4.82 g/cm³", "Neighbours: Cs1 has 6 I at 4.02 Å and 6 Cl at 4.10 Å [CsI₆Cl₆ cuboctahedron]. Cs2 has 3 Cl at 3.94 Å and 9 I (6 at 4.11 and 3 at 4.26 Å) [CsCl₃I₉ cuboctahedron]. Bi has 3 Cl at 2.88 Å and 3 I at 2.94 Å. I has 1 Bi at 2.94 Å and 4 Cs (1 at 4.02, 2 at 4.11 and 1 at 4.26 Å). Cl has 2 Bi at 2.88 Å (180° apart) and 4 Cs (2 at 3.94 and 2 at 4.10 Å).", "Formation energy: −1.197 eV per atom, from bcc Cs (space group Im-3m), rhombohedral Bi (space group R-3m), solid I₂ (space group Cmce) and Cl₂ molecules.", "Magnetism: no moments survive from a start with parallel spins.", "Band gap (vdW-DF-cx): 1.92 eV, indirect, from a point near k = (0.11, 0.08, 0) to Γ. At their nearest, the two edges' k-points lie 0.15 Å⁻¹ apart. The least direct gap is 1.96 eV, at Γ. Spin–orbit coupling, which is left out, may narrow this gap. In our tests on 266 insulators with bismuth, pooled over methods from PBE and r²SCAN to hybrids and G₀W₀, it took 0.45 eV off the gap in the median, and up to 1.7. Here k is in the reciprocal axes of the conventional cell."]}, "run_times": {"this_calculation": ["The learned potential PET-MAD, first guess at the structure, which DFT may not use (14 atoms): 13 s on 4 vCPUs (Intel Xeon).", "VASP, vdW-DF-cx single point (14 atoms, 18 k-points, spin-polarised, light settings): 72 s on 16 vCPUs (AMD EPYC).", "The learned potential PET-OMat, finite-difference Hessian to precondition DFT's relaxation, 2 runs (14 atoms): 9 to 11 s each on 4 vCPUs (AMD EPYC).", "VASP, vdW-DF-cx relaxation, 2 runs (14 atoms): 3.8 min (36 k-points, 3 steps) and 6.5 min (18 k-points, 4 steps) on 16 vCPUs (Intel Xeon).", "VASP, vdW-DF-cx single point with band energies (14 atoms, 18 k-points, bands at 104 k-points): 8.3 min on 16 vCPUs (AMD EPYC).", "Together these used 5.3 vCPU-hours."]}}